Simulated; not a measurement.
{"formula": "In3PS3", "space_group": "Pmn2_1", "property": "electric field gradients and quadrupole couplings", "method": {"name": "r²SCAN+rVV10", "program": "dft", "known_error": "In our tests on 74 crystals, 83 quadrupole couplings of various elements lay typically 10% from the measured ones, and within 25% four times in five, though small ones can be far off."}, "notes": ["The gradients are for atoms at rest. Vzz is the tensor's principal value of largest size. A coupling is the size of eQVzz/h, for the isotope's tabulated quadrupole moment Q (Stone, IAEA, INDC(NDS)-0833, 2021). A site's number counts its element's sites in the structure's order.", "Spin–orbit coupling is left out, which can move the gradients at and beside In. In our tests it moved some heavy elements' by next to nothing, and Bi's in Bi₂Se₃ by over half.", "The remaining notes are on the crystal's structure and ground state.", "The gap in r²SCAN+rVV10 is typically 20 to 30% too narrow, by our tests."], "structure": {"cell": {"a": 4.019, "b": 16.034, "c": 5.698}, "sites": [["In", "2a", 0, 0.066, 0], ["In", "2a", 0, 0.5662, 0.013], ["In", "2a", 0, 0.7998, 0.0094], ["P", "2a", 0, 0.9324, 0.764], ["S", "2a", 0, 0.2002, 0.7792], ["S", "2a", 0, 0.4331, 0.7818], ["S", "2a", 0, 0.6824, 0.7483]], "relaxed_in": "r²SCAN+rVV10", "starting_structure": "a calculated one, made by putting other elements into a structure from the Materials Project or the Crystallography Open Database and relaxing it with the learned potential PET-OMat"}, "values": {"sites": {"In1": {"Vzz_1e21_V_per_m2": 4.88, "asymmetry": 0.12, "Vzz_axis": "towards a neighbouring S", "isotope": "115In", "quadrupole_coupling_size_MHz": 91.2, "highest_NQR_line_MHz": 15.2}, "In2": {"Vzz_1e21_V_per_m2": -9.28, "asymmetry": 0.03, "Vzz_axis": "towards a neighbouring S", "isotope": "115In", "quadrupole_coupling_size_MHz": 173, "highest_NQR_line_MHz": 28.9}, "In3": {"Vzz_1e21_V_per_m2": -9.58, "asymmetry": 0.28, "Vzz_axis": "at 16° to its shortest bond (to S)", "isotope": "115In", "quadrupole_coupling_size_MHz": 179, "highest_NQR_line_MHz": 29.6}, "P": {"Vzz_1e21_V_per_m2": -1.09, "asymmetry": 0.5}, "S1": {"Vzz_1e21_V_per_m2": -7.95, "asymmetry": 0.02, "isotope": "33S", "quadrupole_coupling_size_MHz": 13.3, "highest_NQR_line_MHz": 6.67}, "S2": {"Vzz_1e21_V_per_m2": -8.63, "asymmetry": 0.07, "isotope": "33S", "quadrupole_coupling_size_MHz": 14.5, "highest_NQR_line_MHz": 7.25}, "S3": {"Vzz_1e21_V_per_m2": -15.3, "asymmetry": 0.31, "isotope": "33S", "quadrupole_coupling_size_MHz": 25.6, "highest_NQR_line_MHz": 13.0}}}, "ground_state": {"method": "r²SCAN+rVV10", "program": "dft", "energy_above_hull_meV_per_atom": 59, "magnetic_order": "none"}, "notes_on_the_results": {"notes": ["By Löwdin's projections, In1's p orbital along the axis of Vzz holds 0.51 electrons, and the two across it 0.57 each on average; In2's p orbital along the axis of Vzz holds 0.52 electrons, and the two across it 0.49 each on average; In3's p orbital along the axis of Vzz holds 0.54 electrons, and the two across it 0.50 each on average. These counts move charge from anions to cations, so they compare only between sites with like neighbours, and to about 0.03 electron. In our tests an imbalance of under 0.2 electron followed the gradient poorly."]}, "run_times": {"this_property": ["r²SCAN+rVV10 single point with electric field gradients (14 atoms, 112 k-points): 28 s on 4 vCPUs (AMD EPYC).", "r²SCAN+rVV10 single point (14 atoms, 112 k-points): 39 s on 4 vCPUs (AMD EPYC).", "Together these used 4.5 vCPU-minutes."]}}